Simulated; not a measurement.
{"formula": "VNi3Pt6", "space_group": "P2_1/m", "property": "Bader charges", "method": {"name": "r²SCAN, with Bader's analysis of the density", "program": "our DFT code", "known_error": "In our tests on over 100 crystals, our DFT code's and VASP's mean charges of an element differed by 0.01 e in the median, and by about 0.3 e at most, in perchlorates, where our DFT code's match a calculation with all the electrons."}, "notes": ["Sites are numbered by element in the order of the structure's list, and are given only where an element's atoms differ by 0.05 e or more.", "A Bader charge is not an oxidation state: in a salt it's usually smaller, and in an alloy it also counts how the atoms share the space.", "Our own script averages the atoms' charges, and gives any maximum of the density on a bond between two like atoms of a non-metal or metalloid to those atoms.", "Electrons between the atoms, as in an electride, count as an atom's unless the density has a maximum there.", "The values leave out spin–orbit coupling.", "The remaining notes are on the crystal's structure and ground state.", "r²SCAN can give a metal moments that are too large, or that the real one lacks, and can choose the wrong order."], "structure": {"cell": {"a": 8.358, "b": 3.854, "c": 8.609, "beta": 91.89}, "sites": [["V", "2e", 0.0563, 0.25, 0.3915], ["Ni", "2e", 0.2543, 0.25, 0.9996], ["Ni", "2e", 0.4489, 0.25, 0.6033], ["Ni", "2e", 0.6504, 0.25, 0.1935], ["Pt", "2e", 0.1518, 0.25, 0.6967], ["Pt", "2e", 0.3623, 0.25, 0.3091], ["Pt", "2e", 0.5429, 0.25, 0.9003], ["Pt", "2e", 0.7461, 0.25, 0.491], ["Pt", "2e", 0.8462, 0.25, 0.7941], ["Pt", "2e", 0.9445, 0.25, 0.0998]], "relaxed_in": "r²SCAN", "starting_structure": "a calculated one from the Alexandria database"}, "values": {"mean_charges_e": {"V": 1.36, "Ni": 0.44, "Pt": -0.45}, "charges_of_unlike_sites_e": {"Pt1": -0.59, "Pt2": -0.41, "Pt3": -0.4, "Pt4": -0.58, "Pt5": -0.32, "Pt6": -0.38}, "mean_basin_volumes_Å3": {"V": 9.1, "Ni": 10.1, "Pt": 16.5}}, "ground_state": {"method": "r²SCAN", "program": "our DFT code", "energy_above_hull_meV_per_atom": 33, "magnetic_order": "ferrimagnetic"}, "run_times": {"this_property": ["Our DFT code, r²SCAN single point with Bader charges (20 atoms, 330 k-points, spin-polarised): 4.0 min on 16 vCPUs (Intel Xeon)."]}}